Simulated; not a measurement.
{"formula": "BaTiF5", "space_group": "C2/c", "property": "refractive index and optical absorption", "method": {"name": "r²SCAN+U by independent particles, moved to HSE06's gap, without excitons, local fields, phonons or spin–orbit coupling", "program": "dft", "known_error": "We have no test on magnets, and in our tests on 54 other crystals with direct gaps over 1.2 eV, it missed the refractive index measured below the gap by 3% on average."}, "notes": ["In a magnet one shift for all transitions is crude, and those within an ion's own shell, which colour many such crystals, are missing.", "The onsets share the error of HSE06's gap. In our tests on 44 magnetic insulators of 3d metals, HSE06 missed the measured gap, mostly an edge of absorption, by 0.7 eV on average, and was usually too wide.", "Coordinates of k are in the reciprocal axes of the conventional cell.", "The remaining notes are on the crystal's structure and ground state.", "In our tests on five chlorides and bromides, the gap in r²SCAN with a U was up to 1.5 eV too narrow. We have tested no fluoride, whose gap may be several eV too narrow.", "r²SCAN+U can choose the wrong magnetic order, or give one to a crystal that really has none.", "A U can give moments to a compound with one d electron that really has none, as it does the metal SrVO₃, and VO₂, whose ions really pair."], "caution": "Some of these results are doubtful; see the notes after them.", "structure": {"cell": {"a": 9.796, "b": 7.132, "c": 8.162, "beta": 114.16}, "sites": [["Ba", "4e", 0, 0.4523, 0.25], ["Ti", "4a", 0, 0, 0], ["F", "4e", 0, 0.0615, 0.25], ["F", "8f", 0.0108, 0.2799, 0.9718], ["F", "8f", 0.2113, 0.017, 0.6058]], "relaxed_in": "r²SCAN+U (U = 1.4 eV on Ti)", "starting_structure": "a calculated one from the Alexandria database"}, "values": {"refractive_index_at_long_wavelengths": 1.45, "electronic_permittivity": 2.12, "refractive_index_at_589_nm": 1.46, "refractive_index_at_589_nm_by_polarisation": {"along c": 1.45, "along b": 1.45, "perpendicular to the bc plane": 1.49}, "birefringence_at_long_wavelengths": 0.038, "birefringence_at_589_nm": 0.04, "abbe_number": 70, "onset_of_direct_absorption_at_1_per_μm_eV": 5.39, "onset_above_band_gap_eV": 1.82, "onset_of_direct_absorption_at_10_per_μm_eV": 8.21, "direct_absorption_at_589_nm_per_μm": 0, "efficiency_of_an_ideal_solar_cell_0.5_μm_thick_by_direct_absorption_percent": 0.0}, "ground_state": {"method": "r²SCAN+U", "program": "dft", "energy_above_hull_meV_per_atom": 37, "magnetic_order": "antiferromagnetic"}, "notes_on_the_results": {"notes": ["Every transition is moved up by 1.26 eV, which makes the least direct gap 3.61 eV, as in HSE06. The band gap in HSE06 is 3.58 eV, and without phonons nothing is absorbed between the two.", "The transition across r²SCAN+U's least direct gap, at a point near k = (0.05, 0.62, −0.07), is forbidden or nearly so: its Kane energy 2|p|²/m is under 0.01 eV. No transition at that point up to 3.0 eV higher has a mean Kane energy of 1 eV.", "Direct absorption that is under 1 per μm, but can still matter in a thick piece, begins at the least direct gap of 3.61 eV.", "Some polarisation reaches 1 per μm at 5.37 eV, but from 6.25 to 7.95 eV none does, and only at 8.02 eV do they all. The first polarisation lies along c and the last nearly perpendicular to the bc plane, 82° apart. In between, the strongest absorption falls back to 0.17 per μm, at 6.63 eV.", "Up to 11 eV, the mean ε₂, smoothed, has peaks of 1.7 at 8.4 eV, 1.5 at 9.1 eV and 1.9 at 10.5 eV.", "A weaker band lies below the main absorption, and the onset at 1 per μm may be either's.", "The remaining notes are on the crystal's structure and ground state.", "The crystal lies 37 meV per atom above another structure of this formula, one from our own calculations in space group P2_12_12_1."]}, "run_times": {"this_property": ["HSE06 single point with band energies (14 atoms, 45 k-points, bands at 6 k-points, spin-polarised): 69 s on 16 vCPUs (AMD EPYC).", "r²SCAN+U single point with independent-particle optics, 2 runs (14 atoms, 144 k-points, spin-polarised): 62 s (1 k-point for the optics, 43 empty bands) and 15 min (72 empty bands) on 16 vCPUs (AMD EPYC).", "Together these used 4.7 vCPU-hours."]}}